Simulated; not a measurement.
{"property": "energy of a planar fault", "host": "RhAl", "host_structure": "B2", "fault": "antiphase boundary on (1 1 0), with a shift of 1/2[1 -1 1]", "condition": "−3% of normal strain", "series": ["The antiphase boundary on (1 1 0), with a shift of 1/2[1 -1 1] in B2 RhAl, by normal strain"], "definition": "The energy is the excess over the perfect crystal, for each unit of the fault's area. As it relaxed, its two sides moved 0.8 Å sideways from the ideal structure's. The strain lies along the normal, with the plane's lattice held, and the crystal free to shear. Every functional's energy is at r²SCAN's constant normal stress, and counts the work done against that, which is most of the strain's effect, so their agreement on it says little.", "method": "r²SCAN, with plane waves and PAW, in a periodic cell of 22 atoms with no vacuum, and one fault in its 23 Å. Its structure was searched for in the unstrained neutral crystal. The learned potential PET-MAD relaxed 4 shaken starts, and 4 in cells doubled in the plane. r²SCAN relaxed the ideal structure, the potential's lowest and a shake of the best, with the atoms and the cell's third vector free. No atom was added or removed. The best was then shaken and relaxed again with the normal strain, so a quite different form that this favours would be missed. The plane waves faded out smoothly about a cutoff of 450 eV, with Gaussian smearing of 0.2 eV, and energies are taken to zero width. It was relaxed on 14×10×2 (generalised) k-points, and its energy is on 27×19×4 (generalised). The DFT code's search for lower electronic states ran on each final structure, and included magnetic ones. PBEsol, RPBE and LDA repeated it as single points on r²SCAN's structures, at 360, 360 and 360 eV. The structures were scaled by 0.998 for PBEsol, 1.014 for RPBE and 0.990 for LDA, which brings the pure host to that functional's own volume. There is no spin–orbit coupling, and no vibration or temperature. Neighbours are listed out to 3.15 Å, or to 1.22 times the nearest one's distance if that is more.", "known_errors": "This method missed its check against measurements. On 15 faults in eight ordered metals the median error was 41% (57 mJ/m²), 13 were too high, seven of them twofold or more, and only 52 of 75 pairs were in the right order. Cells half as long again moved 14 faults' energies by 1.2 mJ/m² (0.5%) on average, and at most by 9 (2.5%). A search with about three times the starts changed none of 19 boundaries drawn at random. A metal's expansion is an estimate, corrected by the finer mesh's stress and a guessed stiffness, and can differ by 0.05 Å from its relaxed structure's. The effect of strain or of carriers hasn't been checked against measurements.", "fault_energy_mJ_per_m2": {"r2SCAN": 978, "PBEsol": 925, "RPBE": 832, "LDA": 932}, "agreement": "The methods agree on the sign. They span 146, or 16% of their mean size.", "at_the_fault_r2SCAN": {"energy_for_each_cell_of_the_plane_meV": 766.0, "area_of_that_cell_ang2": 12.55, "on_the_coarser_mesh_mJ_per_m2": 991, "expansion_along_the_normal_ang": 0.19, "nearest_inequivalent_atoms": [{"element": "Al", "height_ang": -3.17, "neighbours_ang": "2 Rh at 2.477, 2 Rh at 2.563, 4 Rh at 2.580, 1 Al at 2.905, 1 Al at 2.941, 1 Al at 2.955, 3 Al at 2.979", "bader_charge_e": 2.18}, {"element": "Rh", "height_ang": -1.19, "neighbours_ang": "2 Al at 2.477, 1 Al at 2.500, 2 Al at 2.562, 2 Al at 2.599, 1 Rh at 2.879, 2 Rh at 2.916, 2 Rh at 2.979, 1 Rh at 2.984", "bader_charge_e": -2.2}, {"element": "Al", "height_ang": -1.11, "neighbours_ang": "1 Rh at 2.500, 2 Rh at 2.562, 2 Rh at 2.586, 2 Rh at 2.599, 2 Al at 2.784, 1 Al at 2.905, 3 Al at 2.979", "bader_charge_e": 2.06}, {"element": "Al", "height_ang": 1.04, "neighbours_ang": "1 Rh at 2.500, 2 Rh at 2.562, 2 Rh at 2.586, 2 Rh at 2.599, 2 Al at 2.784, 1 Al at 2.905, 3 Al at 2.979", "bader_charge_e": 2.06}, {"element": "Rh", "height_ang": 1.11, "neighbours_ang": "2 Al at 2.477, 1 Al at 2.500, 2 Al at 2.562, 2 Al at 2.599, 1 Rh at 2.879, 2 Rh at 2.916, 2 Rh at 2.979, 1 Rh at 2.984", "bader_charge_e": -2.2}, {"element": "Al", "height_ang": 3.09, "neighbours_ang": "2 Rh at 2.477, 2 Rh at 2.563, 4 Rh at 2.580, 1 Al at 2.905, 1 Al at 2.941, 1 Al at 2.955, 3 Al at 2.979", "bader_charge_e": 2.18}, {"element": "Rh", "height_ang": 3.15, "neighbours_ang": "2 Al at 2.496, 4 Al at 2.580, 2 Al at 2.586, 1 Rh at 2.879, 1 Rh at 2.913, 1 Rh at 2.931, 2 Rh at 2.979, 1 Rh at 2.984", "bader_charge_e": -2.14}, {"element": "Al", "height_ang": 5.15, "neighbours_ang": "2 Rh at 2.496, 2 Rh at 2.542, 4 Rh at 2.579, 1 Al at 2.934, 2 Al at 2.941, 1 Al at 2.955, 2 Al at 2.979", "bader_charge_e": 2.19}, {"element": "Rh", "height_ang": 5.18, "neighbours_ang": "2 Al at 2.513, 2 Al at 2.563, 4 Al at 2.579, 1 Rh at 2.913, 3 Rh at 2.930, 2 Rh at 2.979", "bader_charge_e": -2.14}]}, "perfect_crystal_r2SCAN": {"space_group": "Pm-3m (221)", "unstrained_cell_to_which_the_indices_refer": {"a_ang": 2.979, "b_ang": 2.979, "c_ang": 2.979, "alpha": 90.0, "beta": 90.0, "gamma": 90.0}, "bulk_modulus_at_fixed_shape_and_sites_GPa": 213, "stress_xx_yy_zz_GPa_tension_positive": [-5.2, -4.0, -12.2], "atoms": [{"element": "Rh", "neighbours_ang": "4 Al at 2.528, 4 Al at 2.580, 4 Rh at 2.934, 2 Rh at 2.979", "bader_charge_e": -2.19}, {"element": "Al", "neighbours_ang": "4 Rh at 2.528, 4 Rh at 2.580, 4 Al at 2.934, 2 Al at 2.979", "bader_charge_e": 2.19}]}, "structure_r2SCAN": {"space_group": "C2/m (12)", "cell_ang": [[2.979, 0.0, 0.0], [0.0, 4.213, 0.0], [-1.489, 0.811, 22.661]], "atoms_ang": ["Rh 0.004 1.673 0.897", "Al 1.493 -0.433 0.899", "Rh 0.004 -0.434 2.934", "Al 1.493 1.671 2.947", "Rh 0.004 1.668 4.971", "Al 1.493 -0.440 4.994", "Rh 0.004 -0.450 6.996", "Al 1.493 1.657 7.056", "Rh 0.004 1.583 9.034", "Al 1.493 -0.501 9.109", "Rh 1.493 2.576 11.336", "Al 0.004 0.447 11.262", "Rh 1.493 0.396 13.375", "Al 0.004 2.502 13.314", "Rh 1.493 2.490 15.400", "Al 0.004 0.386 15.377", "Rh 1.493 0.381 17.437", "Al 0.004 2.488 17.424", "Rh 1.493 2.486 19.474", "Al 0.004 0.380 19.472", "Rh 1.493 0.378 21.516", "Al 0.004 2.485 21.516"]}, "run_times": ["r²SCAN relaxation of the perfect crystal, in the DFT code (2 atoms): 13 s on 8 vCPUs (AMD EPYC).", "a search of a boundary's structures on the learned potential PET-MAD (22 atoms): 45 s on 16 vCPUs (AMD EPYC).", "r²SCAN relaxation of a fault, with single points of it and of the perfect crystal, in the DFT code (22 atoms): 514 s on 16 vCPUs (AMD EPYC).", "r²SCAN relaxation of a fault under its strain or carriers, with single points of it and of the perfect crystal, in the DFT code (22 atoms): 571 s on 16 vCPUs (AMD EPYC).", "PBEsol search for the perfect crystal's volume, in the DFT code (2 atoms): 5 s on 8 vCPUs (AMD EPYC).", "PBEsol single points on r²SCAN's structures, in the DFT code (22 atoms): 288 s on 16 vCPUs (Intel Xeon).", "RPBE search for the perfect crystal's volume, in the DFT code (2 atoms): 7 s on 8 vCPUs (AMD EPYC).", "RPBE single points on r²SCAN's structures, in the DFT code (22 atoms): 265 s on 16 vCPUs (Intel Xeon).", "LDA search for the perfect crystal's volume, in the DFT code (2 atoms): 5 s on 8 vCPUs (AMD EPYC).", "LDA single points on r²SCAN's structures, in the DFT code (22 atoms): 388 s on 16 vCPUs (Intel Xeon)."]}